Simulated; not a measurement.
{"formula": "SnNb2O6", "space_group": "C2/c", "property": "an insulator's quasiparticle gap, as photoemission measures it", "method": {"name": "a repeat of G₀W₀, starting from the crystal as relaxed in r²SCAN", "program": "VASP 6.6.1", "settings": {"start": "r²SCAN"}, "as_run": ["G₀W₀ was repeated only on a coarser k-mesh and with the smaller bases, with no estimate of the repeat's own error. The corrections for finer meshes and for the largest basis are our DFT code's in both results, and are unchecked."], "by_quantity": ["band gap, least direct gap: G₀W₀ from r²SCAN"], "the_first_calculation_in_general": "One step of many-body perturbation theory corrects a starting functional's band edges for screened exchange and correlation. Excitons, phonons and spin–orbit coupling, which usually lower absorption edges, are left out. Started from r²SCAN it averaged 0.1 eV above 24 simple solids' measured gaps, and started from HSE06 0.3, scattering by 0.2. From r²SCAN, shallow filled d levels left gaps too narrow, by 1.4 eV in CuCl and 0.5 in ZnO, probably partly because our basis is incomplete. Our DFT code calculates the quasiparticle levels. Our own scripts extrapolate them in plane waves and k-points, interpolate the corrections onto the crystal's denser bands, and for heavy atoms may estimate spin–orbit coupling from its effect in r²SCAN."}, "caution": "Some of these results are doubtful; see the notes after them.", "values": {"band_gap_by_G₀W₀_from_r²SCAN_in_eV": 3.07, "least_direct_gap_by_G₀W₀_from_r²SCAN_in_eV": 3.2, "excess_of_the_least_direct_gap_over_the_band_gap_by_G₀W₀_from_r²SCAN_in_eV": 0.13}, "structure": {"cell": {"a": 17.168, "b": 4.892, "c": 5.586, "beta": 91.4}, "sites": [["Sn", "4e", 0, 0.2273, 0.25], ["Nb", "8f", 0.1699, 0.2407, 0.6749], ["O", "8f", 0.0729, 0.0804, 0.5931], ["O", "8f", 0.1435, 0.4605, 0.9267], ["O", "8f", 0.2192, 0.0607, 0.3508]], "relaxed_in": "r²SCAN", "starting_structure": "a measured one from the Crystallography Open Database"}, "notes_on_the_results": {"notes": ["VASP repeated G₀W₀ from r²SCAN on the ground state's structure, with its own PAW files, on 8 k-points. A band edge lies off that mesh, so the two codes are taken to differ there as they do on it. VASP also repeated the runs that extrapolate the basis, up to a cutoff of 165 eV in the screening, on a coarse mesh. The corrections for finer meshes and higher cutoffs are our DFT code's.", "Band gap by G₀W₀: 3.07 eV with VASP's runs in place of those of our DFT code, against 3.07 from our DFT code alone. The least direct gap is 3.20 eV, against 3.20.", "G₀W₀ was repeated only on a coarser k-mesh and with the smaller bases, with no estimate of the repeat's own error. The corrections for finer meshes and for the largest basis are our DFT code's in both results, and are unchecked."]}, "run_times": {"this_calculation": ["VASP, G₀W₀@r²SCAN quasiparticle energies with their ground state, 3 runs (18 atoms, 2×2×2 k-mesh): from 14 min (624 bands, 100 eV screening cutoff) to 37 min (1,216 bands, 165 eV screening cutoff) on 16 vCPUs (AMD EPYC), summing to 69 min."]}}